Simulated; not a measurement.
{"step": "BH3* → BH2* + H*", "covered_by": "F*, 12 in the cell, or 10.7 a nm²", "face": "Mo(110)", "about": "Part of a network of reactions for the thermal atomic layer deposition of Mo on itself. The slab was cut from the crystal at rev-vdW-DF2's lattice (a = 3.149 Å), and is 6.7 Å thick, with its lowest 50% of atoms held. In rev-vdW-DF2's tests of this slab with Cl, CO and an adatom, a finer k-mesh than the energies' moved an energy of adsorption by up to 0.03 eV (1.5%), a wider cell (where the site was the same) by 0.02 eV (0.8%), and more held layers by 0.02 eV (0.9%), where the percentages are of those energies' mean size. ", "method": "Plane-wave PAW DFT in our DFT code. rev-vdW-DF2 made the structures and vibrations, from starts that learned potentials proposed, and r²SCAN+rVV10, optB88-vdW and RPBE are single points on those structures. optB88-vdW is close kin to rev-vdW-DF2, so their agreement shows little. RPBE has no dispersion, so it binds large fragments too weakly, to the slab and to each other. A star marks what is adsorbed. Energies are electronic, with no zero-point energy unless they say so. PET-MAD ran with D3 dispersion. The slab is Mo64, with its lowest 32 atoms held, in a cell of 1.12 nm² by 22.5 Å, with a dipole correction. Its k-mesh is 2×2 shifted for structures and 3×3 for energies, which are extrapolated from a Gaussian smearing of 0.2 eV. Each energy had a search for lower electronic states. rev-vdW-DF2's also tested for a magnet, and the other methods have spin only where it found one. In a bond or a structure the slab's atoms are marked (s) and the layer's (l), and z is from the slab's highest atom under the layer alone. Atoms count as bonded within 1.22 times the sum of their covalent radii plus 0.1 Å, and hollows of different stacking aren't told apart. Wavenumbers are with the slab held still, so by the reduced mass the stretch of a bond to one of its atoms is too low, by up to about half where that atom is much the lighter. The layer is held still too, so the stretch of a heavy atom's bond to one of its light atoms can be several times too low. The layer's copies are spectators, and whatever the equation names is added to them. Every structure has that same count, which stay whole on the slab but are arranged anew, and its energy is taken against the layer alone, as its own search arranged it, which needn't be the lowest way. What is added can squeeze the spectators into the rest of a small cell, which can cost more than on a wide face at this coverage. Only a metal atom that is added, bare or in a complex, may bond to spectators, and not if one of its ligands is their like. Any other bond to one counts as another species, and so as another step. Whether such a layer would form, or last at a process's temperature, isn't tested here. Each reactant and product is at its lowest found, in a cell of its own with the whole layer.", "the_layer_alone_in_rev-vdW-DF2": {"copies_by_their_bonds": {"F to 3 Mo": 8, "F to 2 Mo": 4}}, "search": "The learned potential PET-MAD began 18 scans and 40 guesses with the bonds half made, tried tops in 64 further arrangements of the spectators, and refined the lowest. DFT tried 3 of its lowest paths, and a lower one may exist. Moves between sites, of the spectators too, are taken to be faster than the step.", "known_errors": ["Against 15 barriers of small molecules on Ru, Rh, Ir and NiAl, derived from measurements (three are those of functionals that match molecular beams, one of them RPBE), the mean absolute error was 0.41 eV (46% of the mean size) in rev-vdW-DF2, 0.50 (55%) in r²SCAN+rVV10, 0.35 (39%) in optB88-vdW and 0.16 (18%) in RPBE. On average rev-vdW-DF2 put the 7 from the gas 0.56 eV (77%) too low, the 5 splittings on the surface 0.29 eV (31%) too low and the 3 recombinations 0.28 eV (22%) too high. In rev-vdW-DF2, 29 differences between them of over 0.2 eV (0.87 on average) were 58% off, and 86% had the right sign. So rev-vdW-DF2 missed our pass mark (0.2 eV and 25%, with differences under 50% off and 85% right in sign). RPBE met it. Trends between faces are barely tested. No measured case had a halogen, a precursor or a large ligand, or was on Mo or a silicide.", "That check is of clean faces. Among spectators only two values were checked, water's binding among O on Ru and CO's barrier to burning among O on Rh (with 0.44 of a layer, against the measured 0.5), and the mean absolute error was 0.18 eV (20% of the mean size) in rev-vdW-DF2, 0.33 (37%) in r²SCAN+rVV10, 0.18 (21%) in optB88-vdW and 0.27 (30%) in RPBE. These are too few for a pass.", "A lower arrangement may exist. A fragment that is no step's reactant has seldom had such a start.", "Of 161 random states and tops on covered faces, a search twice as long from another seed found one lower by over 0.1 eV for 29 (18%), by 1.12 eV at most, and only a higher one for 25. It found one for 1 of the 2 that had none.", "In 14 random cases with no spin in the narrower cells, VASP's r²SCAN+rVV10 gave the saddles' heights over their two ends within 0.008 eV of this program's on average (1.0% of their mean size), and 0.04 eV at worst."], "outcome": "The top is a saddle that was converged on DFT's forces, with a negative curvature along its mode. DFT relaxations from its two sides gave the structures before and after it. Those could stop at 0.05 eV/Å, so either may be a shelf and no true minimum.", "top_above_the_reactants_eV": {"covered": {"rev-vdW-DF2": 0.15, "r²SCAN+rVV10": 0.11, "optB88-vdW": 0.18, "RPBE": 0.17, "range": "0.07 eV, 46% of their mean size (0.07 eV without RPBE)"}, "clean": {"rev-vdW-DF2": 0.4, "r²SCAN+rVV10": 0.36, "optB88-vdW": 0.42, "RPBE": 0.35}}, "top_above_the_free_molecule_eV": {"covered": {"rev-vdW-DF2": -2.38, "r²SCAN+rVV10": -2.58, "optB88-vdW": -2.16, "signs": "agree"}, "clean": {"rev-vdW-DF2": -2.57, "r²SCAN+rVV10": -2.82, "optB88-vdW": -2.39, "RPBE": -2.09}}, "top_above_the_products_eV": {"covered": {"rev-vdW-DF2": 0.46, "r²SCAN+rVV10": 0.47, "optB88-vdW": 0.45, "RPBE": 0.49, "range": "0.04 eV, 9% of their mean size (0.02 eV without RPBE)"}, "clean": {"rev-vdW-DF2": 0.59, "r²SCAN+rVV10": 0.65, "optB88-vdW": 0.59, "RPBE": 0.55}}, "reaction_energy_eV": {"covered": {"rev-vdW-DF2": -0.31, "r²SCAN+rVV10": -0.36, "optB88-vdW": -0.27, "RPBE": -0.33, "range": "0.09 eV, 28% of their mean size (0.09 eV without RPBE)", "signs": "agree"}, "clean": {"rev-vdW-DF2": -0.2, "r²SCAN+rVV10": -0.29, "optB88-vdW": -0.17, "RPBE": -0.19}}, "rise_of_the_top_from_the_clean_face_eV": {"rev-vdW-DF2": 0.19, "optB88-vdW": 0.23, "signs": "agree"}, "rates": {"about": "By transition-state theory, at kT/h over the highest in free energy of the top and the two sides, with no tunnelling, diffusion or count of equivalent paths. Where two fragments meet, a constant is per site, and is to be multiplied by both coverages. The adsorbate's atoms vibrate harmonically on a rigid slab, with imaginary modes and those under 50 cm⁻¹ raised to that, which understates the entropy of what is loosely bound. They leave out the layer's own vibrations and the entropy of its arrangements.", "°C": [200, 300, 400], "forward": {"rev-vdW-DF2_zero_point_change_to_the_top_eV": -0.07, "rev-vdW-DF2_prefactor_over_the_top_at_300_°C_per_s": "8.6e+12", "log10_rate_constant_per_s": {"rev-vdW-DF2": [12.0, 12.2, 12.4], "r²SCAN+rVV10": [12.4, 12.6, 12.7], "optB88-vdW": [11.7, 11.9, 12.1], "RPBE": [11.8, 12.1, 12.2], "range": [0.7, 0.7, 0.6], "range_without_RPBE": [0.7, 0.7, 0.6]}}, "backward": {"rev-vdW-DF2_zero_point_change_to_the_top_eV": -0.02, "rev-vdW-DF2_prefactor_over_the_top_at_300_°C_per_s": "9.0e+12", "log10_rate_constant_per_s": {"rev-vdW-DF2": [8.1, 9.0, 9.6], "r²SCAN+rVV10": [8.1, 8.9, 9.6], "optB88-vdW": [8.3, 9.1, 9.7], "RPBE": [7.8, 8.7, 9.4], "range": [0.5, 0.4, 0.3], "range_without_RPBE": [0.2, 0.2, 0.1]}}, "from_the_gas": {"about": "Of an ideal gas that is trapped at every collision, and then either leaves or takes this step, on 15 sites a nm². It assumes a free way to where the path begins, which may be a ready hole in the layer, so the real chance may be orders of magnitude lower.", "collisions_per_site_and_s_at_10_Pa": [22000.0, 20000.0, 18000.0], "log10_chance_per_collision_if_the_way_in_is_free": {"rev-vdW-DF2": [0.0, 0.0, 0.0], "r²SCAN+rVV10": [0.0, 0.0, 0.0], "optB88-vdW": [0.0, 0.0, 0.0], "RPBE": [0.0, 0.0, 0.0], "range": [0.0, 0.0, 0.0], "range_without_RPBE": [0.0, 0.0, 0.0]}}}, "in_rev-vdW-DF2": {"apart": {"BH3*": "B to 3 Mo; H to 1 Mo (×2)", "BH2*": "B to 4 Mo; H to 1 Mo", "H*": "H to 3 Mo"}, "along_the_path": {"before": {"eV_against_the_top_on_the_structures_mesh": -0.14, "parting_B1–H2_Å": 1.34, "bonded": "B to 3 Mo; H to 1 Mo (×2)"}, "top": {"eV_against_the_top_on_the_structures_mesh": 0.0, "parting_B1–H2_Å": 1.84, "bonded": "B to 3 Mo; H to 2 Mo; H to 1 Mo"}, "after": {"eV_against_the_top_on_the_structures_mesh": -0.26, "parting_B1–H2_Å": 2.54, "bonded": "B to 3 Mo; H to 3 Mo; H to 1 Mo"}}, "at_the_top": {"bonds_to_the_slab_Å": {"B1–Mo(s)": [2.23, 2.31, 2.57], "H2–Mo(s)": [1.87, 1.99], "H3–Mo(s)": [1.9]}, "own_bonds_Å": {"B1–H3": 1.3, "B1–H4": 1.2}, "bader_charge_e": -0.78, "bader_charges_e": {"B1": 0.56, "H2": -0.33, "H3": -0.49, "H4": -0.51}, "work_function_eV": {"the_layer_alone": 5.59, "with_it": 5.9}, "wavenumbers_cm-1": "629i 200 331 414 469 622 682 1013 1359 1445 1863 2523", "to_the_nearest_spectators_Å": ["H2–F(l) 2.46", "B1–F(l) 3.15", "H2–F(l) 3.23"], "structure_Å": "B1 0.00 0.00 1.50; H2 0.38 -1.78 1.23; H3 1.07 0.70 1.72; H4 -0.48 -0.21 2.58; Mo(s) 1.07 1.05 -0.15; Mo(s) -0.81 -1.40 -0.16; Mo(s) -1.68 1.14 -0.08; Mo(s) 1.90 -1.55 -0.04; F(l) 2.65 -2.66 1.61; F(l) -1.52 2.76 1.38; F(l) 1.13 -4.92 1.33"}}, "doubts": ["The barrier to getting through the layer from the gas has no estimate here, and may be what limits this step."], "run_times": ["a search for a fragment's layers with the learned potential PET-MAD (90 atoms): 5,253 s on 16 vCPUs (AMD EPYC).", "anneals by molecular dynamics, and relaxations with a learned potential, and not DFT (76 atoms): 202 s on one shared H100.", "relaxations with a learned potential, and not DFT (76 atoms): 2 s on one shared H100.", "rev-vdW-DF2 relaxation of a slab in our DFT code, 5 runs (76 atoms): 44 to 223 s each on 16 vCPUs (AMD EPYC, Intel Xeon).", "rev-vdW-DF2 single point on a slab in our DFT code, with a search for lower electronic states, 3 runs (76 to 80 atoms): 23 to 401 s each on 16 vCPUs (AMD EPYC, Intel Xeon).", "a search for a fragment's poses with the learned potential PET-MAD (68 atoms): 85 s on 16 vCPUs (AMD EPYC).", "a search for a step's saddles with the learned potential PET-MAD, 2 runs (68 to 80 atoms): 258 to 501 s each on 16 vCPUs (AMD EPYC).", "a search for a fragment's poses among spectators with the learned potential PET-MAD (80 atoms): 278 s on 16 vCPUs (AMD EPYC).", "rev-vdW-DF2 search for a saddle and its ends in our DFT code, with the learned potential PET-MAD choosing the steps (80 atoms): 1,028 s on 16 vCPUs (AMD EPYC).", "r²SCAN+rVV10 single point on a slab in our DFT code, with a search for lower electronic states, 2 runs (76 to 80 atoms): 164 to 183 s each on 16 vCPUs (AMD EPYC, Intel Xeon).", "optB88-vdW single point on a slab in our DFT code, with a search for lower electronic states, 2 runs (76 to 80 atoms): 45 to 126 s each on 16 vCPUs (AMD EPYC, Intel Xeon).", "RPBE single point on a slab in our DFT code, with a search for lower electronic states, 2 runs (76 to 80 atoms): 31 to 40 s each on 16 vCPUs (AMD EPYC).", "rev-vdW-DF2 force constants of an adsorbate by finite differences in our DFT code (80 atoms): 415 s on 16 vCPUs (AMD EPYC)."]}